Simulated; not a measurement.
{"formula": "La4RhGe3", "space_group": "Pmm2", "property": "electric field gradients and quadrupole couplings", "method": {"name": "r²SCAN", "program": "dft", "known_error": "In our tests on 74 crystals, none a known magnet or with a U, 83 quadrupole couplings lay typically 10% from the measured ones, but small ones can be far off, and in four salts with nearly degenerate d orbitals Fe's Mössbauer splittings were mostly 1.6 to 3 times too large."}, "notes": ["The gradients are for atoms at rest. Vzz is the tensor's principal value of largest size. A coupling is the size of eQVzz/h, for the isotope's tabulated quadrupole moment Q (Stone, IAEA, INDC(NDS)-0833, 2021). A site's number counts its element's sites in the structure's order.", "The gradients are those of the magnetic state, whose order, uneven filling of the orbitals or slight distortion can give a site a gradient or an asymmetry that the structure's symmetry forbids. Where it makes a site's atoms differ, the largest is given. An NQR line leaves out the hyperfine field of that order, which would split it."], "caution": "Some of these results are doubtful; see the notes after them.", "values": {"sites": {"La1": {"Vzz_1e21_V_per_m2": 10.2, "asymmetry": 0.21, "Vzz_axis": "along c (towards a neighbouring Rh)", "isotope": "139La", "quadrupole_coupling_size_MHz": 50.8, "highest_NQR_line_MHz": 10.8}, "La2": {"Vzz_1e21_V_per_m2": 10.2, "asymmetry": 0.05, "Vzz_axis": "along c (towards a neighbouring Ge)", "isotope": "139La", "quadrupole_coupling_size_MHz": 50.9, "highest_NQR_line_MHz": 10.9}, "La3": {"Vzz_1e21_V_per_m2": 1.76, "asymmetry": 0.57, "Vzz_axis": "along c (towards a neighbouring Ge)", "isotope": "139La", "quadrupole_coupling_size_MHz": 8.76, "highest_NQR_line_MHz": 1.81}, "La4": {"Vzz_1e21_V_per_m2": 9.2, "asymmetry": 0.85, "Vzz_axis": "along a", "isotope": "139La", "quadrupole_coupling_size_MHz": 45.8, "highest_NQR_line_MHz": 9.06}, "Rh": {"Vzz_1e21_V_per_m2": -13.1, "asymmetry": 0.61}, "Ge1": {"Vzz_1e21_V_per_m2": -11.4, "asymmetry": 0.31, "isotope": "73Ge", "quadrupole_coupling_size_MHz": 53.8, "highest_NQR_line_MHz": 8.9}, "Ge2": {"Vzz_1e21_V_per_m2": -6.58, "asymmetry": 0.2, "isotope": "73Ge", "quadrupole_coupling_size_MHz": 31.2, "highest_NQR_line_MHz": 5.18}, "Ge3": {"Vzz_1e21_V_per_m2": -9.24, "asymmetry": 0.85, "isotope": "73Ge", "quadrupole_coupling_size_MHz": 43.8, "highest_NQR_line_MHz": 6.85}}}, "structure": {"cell": {"a": 4.257, "b": 4.509, "c": 10.914}, "sites": [["La", "1a", 0, 0, 0], ["La", "1b", 0, 0.5, 0.467], ["La", "1c", 0.5, 0, 0.6984], ["La", "1d", 0.5, 0.5, 0.2016], ["Rh", "1a", 0, 0, 0.2546], ["Ge", "1b", 0, 0.5, 0.7636], ["Ge", "1c", 0.5, 0, 0.4002], ["Ge", "1d", 0.5, 0.5, 0.9173]], "relaxed_in": "r²SCAN", "starting_structure": "a calculated one from the Alexandria database"}, "ground_state": {"method": "r²SCAN", "program": "dft", "energy_above_hull_meV_per_atom": 101, "magnetic_order": "ferromagnetic", "kind_of_order_is_decided_in_this_method": false}, "notes_on_the_results": {"notes": ["At Rh, Ge1, Ge2 and Ge3, a coarser mesh of k-points may change the gradient by up to a quarter, or by 0.04 × 10²¹ V/m² where it is small.", "Where the asymmetry is near 1, Vzz's sign and axis say little.", "The remaining notes are on the crystal's structure and ground state.", "The magnetic order is undecided, since a rougher run with opposed spins, which are slight within the atomic spheres, ended near or below parallel spins and wasn't followed up. DFT often gives a metal weak moments that the real one lacks, so this one's may not be real."]}, "run_times": {"this_property": ["r²SCAN single point with electric field gradients, 2 runs (8 atoms, spin-polarised): 87 s (880 k-points) and 3.0 min (1,820 k-points) on 16 vCPUs (AMD EPYC)."]}}